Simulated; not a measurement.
{"formula": "ZrNi2Zn20", "space_group": "Fd-3m", "property": "dilute substitutional solute", "of": {"solute": "Al"}, "method": {"name": "r²SCAN supercell, relaxed in a fixed cell and corrected for its strain", "program": "dft", "known_error": "In pure non-magnetic metals, plain r²SCAN missed 22 measured heats of solution by 0.13 eV on average and up to 0.5, 32 changes of volume by 0.6 Å³ and up to 3.8, with transition metals' the worst, and 18 bindings with a vacancy by 0.07 eV and up to 0.2, and all three heats at saturation were 0.3 to 0.7 eV too high; no compound was checked."}, "notes": ["One atom of Al took the place of one of Zn or Ni or Zr in a supercell of 92 atoms that repeats every 9.7 Å, and the atoms were relaxed in the fixed cell. Each of five unlike sites was calculated.", "An element's sites are numbered in the order in which the structure lists them."], "values": {"replaces": "Zn", "site": ["Zn", "16c", 0, 0, 0], "heat_of_solution_from_its_element_eV": -0.34, "chemical_potential_of_the_replaced_atom_for_that_heat_from_its_element_eV": -0.14, "heat_of_solution_at_saturation_eV": 0.0, "change_of_volume_Å3_per_solute_atom": 0.3}, "structure": {"origin_choice": 2, "cell": {"a": 13.714}, "sites": [["Zr", "8a", 0.125, 0.125, 0.125], ["Ni", "16d", 0.5, 0.5, 0.5], ["Zn", "16c", 0, 0, 0], ["Zn", "48f", 0.4881, 0.125, 0.125], ["Zn", "96g", 0.0601, 0.0601, 0.3235]], "relaxed_in": "r²SCAN", "starting_structure": "a calculated one from the Materials Project"}, "ground_state": {"method": "r²SCAN", "program": "dft", "energy_above_hull_meV_per_atom": 0, "magnetic_order": "none"}, "notes_on_the_results": {"notes": ["Its heat of solution on Zn1 is −0.34 eV, counted from fcc Al (space group Fm-3m), so dissolving it gives off heat. That is for the growth of the host that favours the solute most, with a chemical potential, counted from the element at 0 K, of −0.14 eV for Zn, in equilibrium with solid ZrNi₂Zn₃ from Alexandria. The heat would be −0.27 eV on Zn2, −0.17 eV on Zn3, 0.46 eV on Ni and 0.92 eV on Zr, in the growth that favours each. So those differences needn't be site preferences. The Al prefers the site of Zn1 to that of Ni by 1.72 eV where the host is grown poorest in Zn, the site of Zn1 to that of Ni by 0.66 eV where it is poorest in Ni, and the site of Zn1 to that of Ni by 0.87 eV where it is poorest in Zr. At saturation the heat on Zn1 is 0.00 eV, with chemical potentials, counted from the elements at 0 K, of −0.20 eV for Al and 0.00 eV for Zn, in equilibrium with elemental Zn, solid ZrZn₁₂ from Alexandria and solid Ni₂Al₃ from the Materials Project. That heat depends on how stable solid ZrZn₁₂ really is, for which only a predicted structure was used. With little or no cost even then, it may dissolve far beyond the dilute limit, or form a compound that isn't listed.", "With the Al on Zn1, relaxing moves the nearest atoms: 12 Zn by 0.01 Å outwards; 2 Zr by 0.03 Å inwards. The Al stays on the site, and as nearest neighbours has 12 Zn at 2.93 Å and 2 Zr at 2.94 Å. By the cell's stress and the host's bulk modulus, each atom of Al would swell the crystal by 0.3 Å³, or 2% of a mean atom's volume. This state has no moments, and no run started with one on the solute.", "On Zn2 the Al would change the volume by +1.3 Å³, and has 2 Ni at 2.39 Å and 10 Zn at 2.61 to 2.73 Å. On Zn3 it would change the volume by +1.3 Å³, and has 10 Zn at 2.56 to 2.94 Å, 1 Ni at 2.60 Å and 1 Zr at 3.01 Å. On Ni it would change the volume by +9.8 Å³, and has 12 Zn at 2.48 to 2.75 Å. On Zr it would change the volume by +0.0 Å³, and has 16 Zn at 2.95 to 3.02 Å.", "No site between the atoms was calculated. Each cell was relaxed again after the Al had been pushed 0.3 Å off its place, so that no symmetry could hold it. That gained no more than 0.02 eV. A lower form may still have been missed. Zero-point motion and the entropy of vibrations are left out."]}, "run_times": {"this_property": ["Choice of a supercell: 1 s on 16 vCPUs (AMD EPYC).", "r²SCAN single point, 13 runs: from 20 s (46 atoms, 6×6×6 k-mesh) to 6.1 min (92 atoms, 108 k-points) on 16 vCPUs, summing to 33 min.", "r²SCAN relaxation in a fixed cell, 15 runs (92 atoms, 18 k-points): from 31 s (3 steps) to 3.6 min (4 steps) on 16 vCPUs, summing to 26 min.", "Together these used 16 vCPU-hours.", "Its runs, timed or not, include those on the perfect crystal, but not any shared ones behind its elements' energies and its competing phases."]}}